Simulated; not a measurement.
{"material": "amorphous Zn₀.₈Ta₀.₂O₁.₃ on Si", "family": "amorphous insulators on silicon, germanium and other cubic channels", "design": {"channel": "Si", "host": "Zn", "guest": "Ta", "share": 0.2, "nitrogen": 0}, "what": "one periodic stack of amorphous Zn₀.₈Ta₀.₂O₁.₃ and Si(001), with two interfaces", "formula": "Ta12Zn48O94Si88", "method": "A stack is periodic, with two abrupt interfaces on Si(001), and has no native oxide, interlayer, hydrogen or fixed charge. The insulator has just enough extra anions to take the electrons of the faces' cut bonds. The insulator was melted and quenched between the faces by the learned potential PET-MAD, with every mass set to 25 u, under restraints that keep the channel whole, its back bonds free of anions, the anions apart and the film unpolarised. Then r²SCAN relaxed it for up to about eight steps at one k-point, with the channel's inner planes held, and lined up the two sides by the potentials at their atoms. The insulator's edges are medians over 6 cells of the glass alone, which PET-MAD quenched and r²SCAN relaxed. They are from PBE0 with 1/ε∞ of exact exchange, in one snapshot of PET-MAD's zero-point and 300 K vibrations. The channel's edges are HSE06's at r²SCAN's lattice, with the valence edge raised as spin–orbit coupling raises r²SCAN's. The code is our DFT code, but for the channel's lattice and spin–orbit shift and the glass's ε∞, which are VASP's.", "check_against_measurements": {"summary": "This method failed its check, against internal photoemission from one group on 12 channels and photoemission from seven groups on silicon. Between channels, a change in the insulator's conduction edge over the channel's valence edge was 0.68 eV off (root mean square), where 0.5 was allowed and predicting no change gives 0.70. A change of insulator was 0.69 eV off for electrons, against 0.64, and 0.87 for holes, against 0.92. Without silica, both were about twice as far off as predicting no change. Against internal photoemission, the conduction edges of insulators other than silica lay 0.5 eV too low on silicon, on average, and 0.5 eV too high on germanium. Barriers for holes were 0.7 eV too high on average, and Al₂O₃'s and HfO₂'s on silicon 0.9 to 2.3 eV too high. Nine of the alloy channels weren't compared, SiGe among them. The channel's gap, which the barrier for electrons subtracts, is unchecked, as are the density, the permittivity and the bonds.", "properties": {}}, "caveats": ["The potential feels no long-range field, and it sets where the ions near the interface end up, and so the interface's dipole. Melting eight pairs again in r²SCAN moved their mean barriers by up to 0.7 eV, and the standard errors leave that out.", "A stack has a gap if r²SCAN gives it over 0.3 eV at its one k-point. The others are averaged in, and the mean is unsound if they are the majority.", "By our own rule, a cell is partly crystallised if its cations' strongest Bragg peak is over half a perfect crystal's. Glassy ones have 0.15 to 0.4 of it, and some lie between.", "The hybrid's gaps of these glasses can miss those of real films by about 2 eV either way. Silica's is 9.9 eV against a measured 8.9 (Afanas'ev and Stesmans, 2000)."], "this_stack": {"electron_barrier_ev": -0.325, "hole_barrier_ev": 3.472, "r2scan_gap_at_one_k_point_ev": 0.11}, "mean_of_all_stacks": {"electron_barrier_ev": 0.044, "hole_barrier_ev": 3.104, "percent_with_a_gap": 80.0}, "partly_crystallised": false, "strongest_bragg_peak_of_the_cations": 0.31, "mean_atom_of_the_channel_faces": {"bonds_to_insulator_anions": 2.062, "bonds_to_insulator_cations": 0.0, "bonds_along_the_face": 0.0, "share_with_under_four_bonds": 0.0}, "largest_force_left_ev_angstrom": 0.391, "quench_ps": 15.3, "structure_from_learned_potential": {"lattice_angstrom": [[10.88, 0.0, 0.0], [0.0, 10.88, 0.0], [0.0, 0.0, 31.987]], "sites_fractional": [["Si", 0.0225, 0.0164, 0.4224], ["Si", 0.2287, 0.2262, 0.4238], ["Si", 0.976, 0.4828, 0.427], ["Si", 0.2607, 0.7792, 0.4251], ["Si", 0.4706, 0.9935, 0.4204], ["Si", 0.7584, 0.279, 0.423], ["Si", 0.5261, 0.5211, 0.432], ["Si", 0.7057, 0.7623, 0.448], ["Si", 0.1216, 0.3762, 0.3853], ["Si", 0.3688, 0.1307, 0.3777], ["Si", 0.1245, 0.877, 0.379], ["Si", 0.3763, 0.6264, 0.3893], ["Si", 0.6228, 0.3883, 0.3814], ["Si", 0.8723, 0.1288, 0.385], ["Si", 0.6287, 0.8726, 0.3878], ["Si", 0.8774, 0.6247, 0.3819], ["Si", 0.9992, 0.251, 0.3409], ["Si", 0.2497, 0.9998, 0.3372], ["Si", 0.9984, 0.7484, 0.3397], ["Si", 0.2512, 0.5019, 0.3436], ["Si", 0.5024, 0.2557, 0.3397], ["Si", 0.75, 0.9994, 0.3427], ["Si", 0.501, 0.7486, 0.3432], ["Si", 0.7528, 0.5054, 0.3392], ["Si", 0.125, 0.125, 0.2976], ["Si", 0.375, 0.375, 0.2976], ["Si", 0.125, 0.625, 0.2976], ["Si", 0.375, 0.875, 0.2976], ["Si", 0.625, 0.125, 0.2976], ["Si", 0.875, 0.375, 0.2976], ["Si", 0.625, 0.625, 0.2976], ["Si", 0.875, 0.875, 0.2976], ["Si", 0.0, 0.0, 0.2551], ["Si", 0.25, 0.25, 0.2551], ["Si", 0.0, 0.5, 0.2551], ["Si", 0.25, 0.75, 0.2551], ["Si", 0.5, 0.0, 0.2551], ["Si", 0.75, 0.25, 0.2551], ["Si", 0.5, 0.5, 0.2551], ["Si", 0.75, 0.75, 0.2551], ["Si", 0.125, 0.375, 0.2126], ["Si", 0.375, 0.125, 0.2126], ["Si", 0.125, 0.875, 0.2126], ["Si", 0.375, 0.625, 0.2126], ["Si", 0.625, 0.375, 0.2126], ["Si", 0.875, 0.125, 0.2126], ["Si", 0.625, 0.875, 0.2126], ["Si", 0.875, 0.625, 0.2126], ["Si", 0.0, 0.25, 0.1701], ["Si", 0.25, 0.0, 0.1701], ["Si", 0.0, 0.75, 0.1701], ["Si", 0.25, 0.5, 0.1701], ["Si", 0.5, 0.25, 0.1701], ["Si", 0.75, 0.0, 0.1701], ["Si", 0.5, 0.75, 0.1701], ["Si", 0.75, 0.5, 0.1701], ["Si", 0.125, 0.125, 0.1275], ["Si", 0.375, 0.375, 0.1275], ["Si", 0.125, 0.625, 0.1275], ["Si", 0.375, 0.875, 0.1275], ["Si", 0.625, 0.125, 0.1275], ["Si", 0.875, 0.375, 0.1275], ["Si", 0.625, 0.625, 0.1275], ["Si", 0.875, 0.875, 0.1275], ["Si", 0.9989, 0.0054, 0.0831], ["Si", 0.2515, 0.2457, 0.0845], ["Si", 0.0046, 0.5015, 0.0843], ["Si", 0.2494, 0.7487, 0.0837], ["Si", 0.5006, 0.0033, 0.0845], ["Si", 0.7523, 0.2468, 0.0837], ["Si", 0.4997, 0.5038, 0.0844], ["Si", 0.752, 0.749, 0.0841], ["Si", 0.1303, 0.3728, 0.0425], ["Si", 0.3793, 0.1271, 0.0398], ["Si", 0.1286, 0.8809, 0.0418], ["Si", 0.3778, 0.6283, 0.0396], ["Si", 0.6299, 0.3791, 0.0437], ["Si", 0.8776, 0.1304, 0.0366], ["Si", 0.6264, 0.8786, 0.0429], ["Si", 0.8886, 0.6342, 0.0409], ["Si", 0.9886, 0.2816, 0.9948], ["Si", 0.274, 0.9793, 0.9983], ["Si", 0.9863, 0.788, 0.996], ["Si", 0.2699, 0.4798, 0.9998], ["Si", 0.4878, 0.2777, 1.0], ["Si", 0.7624, 0.9822, 0.9974], ["Si", 0.4861, 0.7778, 0.9987], ["Si", 0.7795, 0.4851, 0.0044], ["O", 0.2893, 0.6368, 0.8744], ["Zn", 0.2204, 0.9605, 0.5808], ["Zn", 0.2428, 0.1702, 0.6592], ["O", 0.4659, 0.9421, 0.6992], ["O", 0.4423, 0.817, 0.6239], ["O", 0.4148, 0.2916, 0.5397], ["Zn", 0.7252, 0.8174, 0.7215], ["Zn", 0.4045, 0.4465, 0.6743], ["O", 0.9144, 0.2947, 0.8611], ["O", 0.0502, 0.5164, 0.6894], ["O", 0.1986, 0.0501, 0.5247], ["O", 0.4626, 0.7008, 0.736], ["O", 0.7992, 0.6314, 0.8022], ["Zn", 0.2449, 0.2311, 0.5269], ["Zn", 0.9332, 0.1662, 0.907], ["Zn", 0.1382, 0.4011, 0.9196], ["Zn", 0.3229, 0.2886, 0.7387], ["Zn", 0.4857, 0.2592, 0.4801], ["Zn", 0.0379, 0.3286, 0.8243], ["O", 0.8369, 0.8904, 0.8204], ["O", 0.6386, 0.8547, 0.7747], ["O", 0.0508, 0.7702, 0.95], ["O", 0.64, 0.1195, 0.5444], ["O", 0.5942, 0.7401, 0.871], ["Zn", 0.7683, 0.2249, 0.5166], ["Zn", 0.7652, 0.5471, 0.4913], ["O", 0.7206, 0.6218, 0.5489], ["Zn", 0.458, 0.0004, 0.6358], ["Zn", 0.5282, 0.7787, 0.5675], ["O", 0.853, 0.081, 0.6316], ["O", 0.7619, 0.2394, 0.9149], ["O", 0.0877, 0.2977, 0.5492], ["O", 0.2096, 0.0287, 0.9553], ["O", 0.3369, 0.925, 0.7864], ["Zn", 0.14, 0.4797, 0.7602], ["O", 0.2882, 0.6411, 0.7898], ["O", 0.92, 0.7666, 0.6284], ["Ta", 0.2392, 0.0444, 0.8167], ["O", 0.2546, 0.7772, 0.7005], ["Zn", 0.298, 0.1215, 0.9113], ["O", 0.3692, 0.1557, 0.8213], ["Zn", 0.6675, 0.5573, 0.6918], ["Zn", 0.5782, 0.9837, 0.5124], ["O", 0.7892, 0.47, 0.7271], ["Zn", 0.007, 0.914, 0.8326], ["Zn", 0.4787, 0.4679, 0.5392], ["O", 0.8631, 0.3832, 0.4371], ["O", 0.1262, 0.1201, 0.4355], ["Zn", 0.2011, 0.6096, 0.6889], ["O", 0.4142, 0.3654, 0.7843], ["O", 0.9381, 0.2266, 0.7168], ["O", 0.0697, 0.763, 0.8556], ["Zn", 0.454, 0.6293, 0.8632], ["O", 0.3617, 0.892, 0.4373], ["O", 0.5368, 0.2416, 0.9534], ["Zn", 0.731, 0.7489, 0.6271], ["Zn", 0.5362, 0.234, 0.5794], ["O", 0.0404, 0.2571, 0.9468], ["Zn", 0.2277, 0.8, 0.7624], ["Zn", 0.0036, 0.4419, 0.5252], ["Zn", 0.9498, 0.9331, 0.6235], ["O", 0.3815, 0.3808, 0.9854], ["Zn", 0.7849, 0.7904, 0.5353], ["O", 0.427, 0.8838, 0.5299], ["O", 0.1033, 0.9577, 0.7817], ["Ta", 0.6164, 0.1171, 0.9088], ["Ta", 0.7478, 0.0112, 0.7903], ["O", 0.4602, 0.0598, 0.9046], ["O", 0.6849, 0.8629, 0.5829], ["O", 0.0582, 0.6365, 0.7798], ["O", 0.4839, 0.0676, 0.466], ["O", 0.8592, 0.3223, 0.5998], ["O", 0.2861, 0.3012, 0.8967], ["O", 0.4193, 0.6322, 0.5519], ["O", 0.5204, 0.5235, 0.9082], ["O", 0.2985, 0.2613, 0.4667], ["Zn", 0.0136, 0.9989, 0.5224], ["O", 0.8151, 0.4041, 0.5224], ["Zn", 0.3201, 0.6778, 0.6021], ["O", 0.8999, 0.1305, 0.5405], ["O", 0.8078, 0.7382, 0.9084], ["O", 0.4997, 0.4453, 0.475], ["O", 0.5287, 0.4818, 0.7176], ["O", 0.1823, 0.2082, 0.7166], ["Zn", 0.5613, 0.219, 0.6796], ["O", 0.5927, 0.0946, 0.7812], ["O", 0.7919, 0.9817, 0.7305], ["O", 0.7667, 0.5596, 0.6373], ["Ta", 0.4317, 0.7792, 0.6847], ["O", 0.9857, 0.9393, 0.4636], ["O", 0.5603, 0.7361, 0.9572], ["O", 0.6263, 0.6277, 0.4493], ["O", 0.1986, 0.7486, 0.4712], ["O", 0.853, 0.1504, 0.7864], ["O", 0.1306, 0.1847, 0.8063], ["O", 0.0913, 0.2525, 0.6358], ["Zn", 0.7144, 0.0454, 0.5944], ["O", 0.6152, 0.4068, 0.5786], ["Zn", 0.0577, 0.3338, 0.6882], ["O", 0.3579, 0.6024, 0.6536], ["O", 0.6722, 0.85, 0.488], ["Zn", 0.6578, 0.7264, 0.8162], ["Zn", 0.3008, 0.3197, 0.8358], ["Zn", 0.9286, 0.6191, 0.6636], ["Ta", 0.6549, 0.6402, 0.9179], ["Zn", 0.8228, 0.1079, 0.6894], ["O", 0.8639, 0.7007, 0.7171], ["O", 0.579, 0.1287, 0.6281], ["Zn", 0.0246, 0.7095, 0.5774], ["O", 0.6938, 0.0394, 0.8611], ["O", 0.2812, 0.4771, 0.7253], ["O", 0.6788, 0.2365, 0.4637], ["O", 0.3974, 0.2734, 0.679], ["O", 0.0557, 0.0338, 0.5918], ["Zn", 0.0986, 0.9249, 0.9203], ["O", 0.1978, 0.5173, 0.9587], ["Zn", 0.4453, 0.3696, 0.9174], ["O", 0.6256, 0.7358, 0.6774], ["O", 0.1971, 0.7738, 0.574], ["O", 0.0555, 0.5284, 0.8822], ["Zn", 0.4918, 0.954, 0.7626], ["Ta", 0.4308, 0.5471, 0.7657], ["Zn", 0.053, 0.1253, 0.7534], ["O", 0.9547, 0.5473, 0.5734], ["O", 0.8809, 0.3848, 0.9887], ["Zn", 0.97, 0.6705, 0.9058], ["O", 0.7497, 0.5064, 0.8814], ["Zn", 0.5325, 0.2383, 0.8096], ["O", 0.3786, 0.8767, 0.9855], ["O", 0.5772, 0.2715, 0.8694], ["O", 0.6983, 0.2377, 0.7136], ["O", 0.8725, 0.8844, 0.9866], ["Ta", 0.8076, 0.3073, 0.7536], ["O", 0.9578, 0.9973, 0.8911], ["O", 0.9593, 0.8211, 0.5351], ["Ta", 0.7476, 0.3468, 0.8664], ["O", 0.0215, 0.5343, 0.4727], ["Ta", 0.8975, 0.5876, 0.7609], ["O", 0.9591, 0.4085, 0.7734], ["Ta", 0.9889, 0.2068, 0.5892], ["Zn", 0.7998, 0.9019, 0.8854], ["Zn", 0.3036, 0.7458, 0.5213], ["O", 0.1773, 0.4385, 0.819], ["Ta", 0.1564, 0.6172, 0.8417], ["O", 0.5346, 0.5781, 0.8097], ["Ta", 0.7789, 0.4771, 0.5819], ["Zn", 0.3282, 0.9909, 0.4931], ["O", 0.2073, 0.9989, 0.8709], ["O", 0.3049, 0.0607, 0.6197], ["Zn", 0.0088, 0.7548, 0.4793], ["O", 0.8357, 0.7006, 0.4651], ["O", 0.724, 0.5491, 0.9637], ["O", 0.6974, 0.0203, 0.9528], ["O", 0.7152, 0.3412, 0.8041]]}, "structure_after_r2scan": {"lattice_angstrom": [[10.88, 0.0, 0.0], [0.0, 10.88, 0.0], [0.0, 0.0, 31.987]], "sites_fractional": [["Si", 0.0204, 0.0125, 0.4212], ["Si", 0.2231, 0.2215, 0.4228], ["Si", 0.9739, 0.4837, 0.4255], ["Si", 0.2582, 0.7772, 0.4248], ["Si", 0.4652, 0.9908, 0.4205], ["Si", 0.7566, 0.2786, 0.4226], ["Si", 0.5249, 0.5152, 0.4305], ["Si", 0.7197, 0.7446, 0.4423], ["Si", 0.1178, 0.3737, 0.385], ["Si", 0.3659, 0.129, 0.3777], ["Si", 0.1226, 0.8741, 0.3783], ["Si", 0.3752, 0.625, 0.3894], ["Si", 0.6208, 0.3852, 0.3804], ["Si", 0.8708, 0.1278, 0.385], ["Si", 0.6231, 0.8726, 0.3886], ["Si", 0.8671, 0.637, 0.3857], ["Si", 0.9976, 0.2487, 0.3404], ["Si", 0.2485, 0.9977, 0.3369], ["Si", 0.9954, 0.7451, 0.3396], ["Si", 0.2497, 0.4997, 0.3433], ["Si", 0.5003, 0.2529, 0.3392], ["Si", 0.7469, 0.9979, 0.3428], ["Si", 0.4996, 0.7487, 0.3428], ["Si", 0.7541, 0.5068, 0.3398], ["Si", 0.125, 0.125, 0.2976], ["Si", 0.375, 0.375, 0.2976], ["Si", 0.125, 0.625, 0.2976], ["Si", 0.375, 0.875, 0.2976], ["Si", 0.625, 0.125, 0.2976], ["Si", 0.875, 0.375, 0.2976], ["Si", 0.625, 0.625, 0.2976], ["Si", 0.875, 0.875, 0.2976], ["Si", 0.0, 0.0, 0.2551], ["Si", 0.25, 0.25, 0.2551], ["Si", 0.0, 0.5, 0.2551], ["Si", 0.25, 0.75, 0.2551], ["Si", 0.5, 0.0, 0.2551], ["Si", 0.75, 0.25, 0.2551], ["Si", 0.5, 0.5, 0.2551], ["Si", 0.75, 0.75, 0.2551], ["Si", 0.125, 0.375, 0.2126], ["Si", 0.375, 0.125, 0.2126], ["Si", 0.125, 0.875, 0.2126], ["Si", 0.375, 0.625, 0.2126], ["Si", 0.625, 0.375, 0.2126], ["Si", 0.875, 0.125, 0.2126], ["Si", 0.625, 0.875, 0.2126], ["Si", 0.875, 0.625, 0.2126], ["Si", 0.0, 0.25, 0.1701], ["Si", 0.25, 0.0, 0.1701], ["Si", 0.0, 0.75, 0.1701], ["Si", 0.25, 0.5, 0.1701], ["Si", 0.5, 0.25, 0.1701], ["Si", 0.75, 0.0, 0.1701], ["Si", 0.5, 0.75, 0.1701], ["Si", 0.75, 0.5, 0.1701], ["Si", 0.125, 0.125, 0.1275], ["Si", 0.375, 0.375, 0.1275], ["Si", 0.125, 0.625, 0.1275], ["Si", 0.375, 0.875, 0.1275], ["Si", 0.625, 0.125, 0.1275], ["Si", 0.875, 0.375, 0.1275], ["Si", 0.625, 0.625, 0.1275], ["Si", 0.875, 0.875, 0.1275], ["Si", 0.9991, 0.0037, 0.0836], ["Si", 0.2515, 0.2448, 0.0849], ["Si", 0.0042, 0.5003, 0.0845], ["Si", 0.2501, 0.7469, 0.0843], ["Si", 0.5008, 0.0015, 0.085], ["Si", 0.7524, 0.2458, 0.0846], ["Si", 0.4997, 0.5024, 0.0847], ["Si", 0.752, 0.7479, 0.0847], ["Si", 0.1275, 0.3689, 0.0429], ["Si", 0.3766, 0.1224, 0.0405], ["Si", 0.1262, 0.8763, 0.0428], ["Si", 0.3753, 0.6243, 0.0399], ["Si", 0.6277, 0.3744, 0.0445], ["Si", 0.8749, 0.1266, 0.0377], ["Si", 0.6241, 0.8741, 0.0436], ["Si", 0.8847, 0.6306, 0.0413], ["Si", 0.9843, 0.2754, 0.9965], ["Si", 0.271, 0.9738, 0.9998], ["Si", 0.9827, 0.7834, 0.9979], ["Si", 0.2673, 0.4746, 0.0008], ["Si", 0.4861, 0.271, 0.0016], ["Si", 0.7605, 0.978, 0.9994], ["Si", 0.4832, 0.7731, 0.0], ["Si", 0.7765, 0.4793, 0.0058], ["O", 0.2783, 0.6092, 0.8718], ["Zn", 0.1963, 0.9486, 0.5826], ["Zn", 0.2324, 0.1555, 0.66], ["O", 0.4577, 0.9235, 0.7001], ["O", 0.4388, 0.7969, 0.6239], ["O", 0.4185, 0.2763, 0.5371], ["Zn", 0.7172, 0.796, 0.7234], ["Zn", 0.3955, 0.4275, 0.6734], ["O", 0.9068, 0.285, 0.8613], ["O", 0.0383, 0.498, 0.6938], ["O", 0.1956, 0.0402, 0.5277], ["O", 0.4568, 0.6838, 0.7366], ["O", 0.7788, 0.5986, 0.7976], ["Zn", 0.2477, 0.2239, 0.5238], ["Zn", 0.9251, 0.1571, 0.9077], ["Zn", 0.1306, 0.3882, 0.9218], ["Zn", 0.3135, 0.2704, 0.7386], ["Zn", 0.4854, 0.2517, 0.4766], ["Zn", 0.0243, 0.2983, 0.8203], ["O", 0.8248, 0.8657, 0.8253], ["O", 0.6284, 0.8334, 0.777], ["O", 0.0457, 0.7612, 0.9517], ["O", 0.6523, 0.0951, 0.5438], ["O", 0.5857, 0.7241, 0.8715], ["Zn", 0.7742, 0.2065, 0.5154], ["Zn", 0.7617, 0.5216, 0.4873], ["O", 0.7154, 0.5987, 0.5462], ["Zn", 0.4436, 0.9784, 0.6316], ["Zn", 0.527, 0.7546, 0.5649], ["O", 0.7904, 0.9754, 0.6442], ["O", 0.7544, 0.2303, 0.9149], ["O", 0.1034, 0.3041, 0.5478], ["O", 0.2033, 0.0209, 0.9569], ["O", 0.3303, 0.9047, 0.7884], ["Zn", 0.1366, 0.4672, 0.7617], ["O", 0.2707, 0.6199, 0.7872], ["O", 0.9236, 0.7446, 0.6281], ["Ta", 0.2314, 0.0235, 0.818], ["O", 0.249, 0.7568, 0.7011], ["Zn", 0.2912, 0.1091, 0.9122], ["O", 0.3547, 0.1414, 0.8225], ["Zn", 0.6594, 0.5363, 0.6888], ["Zn", 0.5872, 0.9651, 0.5079], ["O", 0.7773, 0.4389, 0.7244], ["Zn", 0.9962, 0.8916, 0.8319], ["Zn", 0.4765, 0.4543, 0.5374], ["O", 0.8549, 0.3896, 0.4381], ["O", 0.1226, 0.1152, 0.4372], ["Zn", 0.192, 0.5893, 0.6885], ["O", 0.4042, 0.3472, 0.7847], ["O", 0.9239, 0.1908, 0.7154], ["O", 0.0616, 0.7453, 0.8571], ["Zn", 0.4438, 0.6173, 0.8645], ["O", 0.3561, 0.891, 0.4384], ["O", 0.5321, 0.2346, 0.9546], ["Zn", 0.7337, 0.7496, 0.6304], ["Zn", 0.5433, 0.2163, 0.5745], ["O", 0.0326, 0.2471, 0.9482], ["Zn", 0.2189, 0.7847, 0.7618], ["Zn", 0.0036, 0.4389, 0.5227], ["Zn", 0.9458, 0.9157, 0.6258], ["O", 0.3799, 0.3748, 0.9875], ["Zn", 0.7839, 0.77, 0.5308], ["O", 0.431, 0.8692, 0.5285], ["O", 0.0972, 0.9283, 0.7819], ["Ta", 0.6097, 0.1073, 0.9102], ["Ta", 0.7369, 0.9878, 0.7948], ["O", 0.454, 0.049, 0.9073], ["O", 0.68, 0.8323, 0.5796], ["O", 0.0367, 0.6055, 0.784], ["O", 0.4822, 0.0611, 0.4672], ["O", 0.862, 0.3027, 0.5996], ["O", 0.2794, 0.2888, 0.8981], ["O", 0.4126, 0.6161, 0.5513], ["O", 0.508, 0.5141, 0.9111], ["O", 0.2965, 0.2564, 0.4654], ["Zn", 0.009, 0.989, 0.5188], ["O", 0.8195, 0.3865, 0.5225], ["Zn", 0.3143, 0.6652, 0.6018], ["O", 0.9203, 0.132, 0.5368], ["O", 0.8002, 0.724, 0.9109], ["O", 0.4977, 0.4378, 0.4736], ["O", 0.52, 0.465, 0.7167], ["O", 0.1705, 0.1889, 0.7183], ["Zn", 0.5494, 0.1931, 0.6768], ["O", 0.5823, 0.0714, 0.7847], ["O", 0.7933, 0.9509, 0.7379], ["O", 0.7624, 0.5414, 0.636], ["Ta", 0.4256, 0.7624, 0.6847], ["O", 0.9815, 0.93, 0.4615], ["O", 0.5555, 0.7287, 0.9583], ["O", 0.6328, 0.6128, 0.4482], ["O", 0.1969, 0.744, 0.4711], ["O", 0.8393, 0.129, 0.7885], ["O", 0.1116, 0.151, 0.8063], ["O", 0.097, 0.257, 0.6352], ["Zn", 0.6968, 0.0129, 0.5956], ["O", 0.6147, 0.3873, 0.5775], ["Zn", 0.0435, 0.3111, 0.6902], ["O", 0.3457, 0.5831, 0.6529], ["O", 0.6836, 0.8379, 0.4828], ["Zn", 0.6505, 0.7018, 0.8171], ["Zn", 0.2961, 0.3086, 0.8373], ["Zn", 0.9236, 0.5971, 0.6621], ["Ta", 0.6457, 0.6272, 0.9194], ["Zn", 0.8035, 0.0689, 0.6927], ["O", 0.8536, 0.6757, 0.7161], ["O", 0.5584, 0.1096, 0.624], ["Zn", 0.0188, 0.6975, 0.5758], ["O", 0.6868, 0.0231, 0.8639], ["O", 0.2734, 0.4565, 0.7252], ["O", 0.6807, 0.231, 0.4639], ["O", 0.3872, 0.2541, 0.6794], ["O", 0.0361, 0.0388, 0.6003], ["Zn", 0.0933, 0.9157, 0.9217], ["O", 0.1995, 0.5076, 0.9582], ["Zn", 0.4307, 0.3633, 0.9213], ["O", 0.6192, 0.7183, 0.6779], ["O", 0.192, 0.7629, 0.5734], ["O", 0.0437, 0.5126, 0.8852], ["Zn", 0.4839, 0.9327, 0.7632], ["Ta", 0.4206, 0.5306, 0.7646], ["Zn", 0.0433, 0.0944, 0.752], ["O", 0.9521, 0.5334, 0.5727], ["O", 0.8805, 0.3821, 0.9897], ["Zn", 0.9638, 0.659, 0.9087], ["O", 0.7346, 0.4933, 0.881], ["Zn", 0.5223, 0.22, 0.8099], ["O", 0.3762, 0.8723, 0.9865], ["O", 0.5712, 0.2555, 0.8692], ["O", 0.6818, 0.2051, 0.7133], ["O", 0.871, 0.8814, 0.9874], ["Ta", 0.794, 0.278, 0.752], ["O", 0.9517, 0.9867, 0.8926], ["O", 0.9586, 0.8166, 0.535], ["Ta", 0.7393, 0.3339, 0.8652], ["O", 0.0305, 0.525, 0.4711], ["Ta", 0.8844, 0.5574, 0.758], ["O", 0.947, 0.3771, 0.7701], ["Ta", 0.003, 0.2129, 0.5858], ["Zn", 0.7959, 0.8893, 0.8894], ["Zn", 0.301, 0.7363, 0.5209], ["O", 0.1614, 0.4136, 0.8201], ["Ta", 0.1381, 0.5945, 0.8425], ["O", 0.516, 0.5597, 0.8108], ["Ta", 0.775, 0.4642, 0.5798], ["Zn", 0.3293, 0.9823, 0.4962], ["O", 0.2039, 0.9806, 0.8727], ["O", 0.2801, 0.0228, 0.6273], ["Zn", 0.0091, 0.7456, 0.4781], ["O", 0.8391, 0.6828, 0.4706], ["O", 0.7162, 0.5365, 0.9645], ["O", 0.694, 0.0147, 0.9548], ["O", 0.7057, 0.3208, 0.8029]]}, "definitions": "The barrier for holes is the channel's valence edge less the insulator's, and that for electrons is the insulator's conduction edge less the channel's. By our own rule, the glass's valence edge passes over one filled level for every 20 anions, which in oxides usually puts it 0.2 to 0.7 eV under the highest, and with nitrogen can put it further. Its conduction edge passes over up to as many empty levels that are spread over fewer than ten atoms.", "run_times": ["r²SCAN and HSE06 on the channel's crystal in our DFT code (8 atoms): 26 s on 16 vCPUs (Intel Xeon).", "melt, quench and vibrations of the glass with PET-MAD, 6 runs (115 atoms): 2,824 to 3,117 s each on 4 vCPUs (AMD EPYC).", "r²SCAN relaxation of the glass in our DFT code, 6 runs (115 atoms): 147 to 1,244 s each on 16 vCPUs (AMD EPYC, Intel Xeon).", "levels of the glass in our DFT code, once with HSE06 and twice with dielectric-dependent PBE0, 6 runs (115 atoms): 307 to 850 s each on 16 vCPUs (AMD EPYC, Intel Xeon).", "melt and quench of the insulator on the channel with PET-MAD, 10 runs (242 atoms): 612 to 1,762 s each on 16 vCPUs (AMD EPYC, Intel Xeon).", "r²SCAN relaxation of the stack in our DFT code, 10 runs (242 atoms): 184 to 852 s each on 16 vCPUs (AMD EPYC, Intel Xeon)."]}